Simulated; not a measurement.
{"film": "amorphous In–Ga–Zn oxide (In:Ga:Zn = 1:3:6)", "defect": "one added H", "series": "Added H atoms in amorphous In–Ga–Zn oxide (In:Ga:Zn = 1:3:6), from site to site", "method": "Plane-wave PAW DFT in our DFT code, at the one k-point (¼, ¼, ¼) and at the film's own fixed lattice. r²SCAN found the structures, with the middle of a smooth cutoff at 330 eV in the searches and then at 540 eV. HSE06, DD-PBE0 and HISS are single points at those structures, at 510 eV. DD-PBE0 has 1/ε∞ = 0.288 of exact exchange, by the film's calculated ε∞, and HISS is a double range-separated hybrid. An even number of electrons was relaxed without spin, and then tested for a lower magnetic state in r²SCAN, but in the hybrids only at saddles with a narrow gap. \"HSE06, relaxed\" is no single point, but has each structure converged again in HSE06. At each charge DFT relaxed starting structures about the site, and for a full shell that stayed there a learned potential proposed more. The lowest form at the site was taken, which needn't be the lowest in the cell. Where hops were searched, it then settled, step by step, into any lower minimum that it reaches with its electrons kept, either over less than 0.2 eV or, if that minimum is no hop away, by a way no higher than its lowest hop. Values are for the settled form unless they say otherwise. H was searched throughout one sphere, of radius 3.5 Å about an O, so its forms lie at different places. At +1 it's a hydroxyl. At −1 it was searched as H⁻ on metal, and separately as a hydroxyl beside two electrons that metals trap within 4.2 Å of the H, and a level takes the lower of those in each method unless it says otherwise. That second search mostly began by drawing two metals together as the O between them made way. It had no learned potential, hops or settling, so how fast its form arises is unknown, and charge 0 wasn't started from it. A formation energy has the Fermi level at the conduction edge, counts O from ½O₂ and H from ½H₂ at rest, and has Kumagai and Oba's correction for a charge's images. A level (q/q′) is the Fermi level at which those charges tie. Levels are counted from the same method's conduction edge in the perfect cell, with its atoms at rest, so a negative one is in the gap and a positive one in the band. That edge is at Γ, from a 2×2×2 mesh. Electrons that spread over more than a quarter of the atoms are the band's, and give no value. Atoms' shares and charges, lengths and harmonic wavenumbers are r²SCAN's. A free energy adds the ideal gas and three modes for each atom that comes or goes, and no other change in the film's vibrations or edges. To see whether the glass itself had relaxed, each full shell's form was undone, with any missing O put back in the best of up to 25 holes. A form one hop away wasn't, and may include such a gain. It's the end of one of the lowest few hops, and others may end lower. In, Ga and Zn count as bonded to O within 2.65, 2.35 and 2.5 Å, and to H within 2.45, 2.2 and 2.25. A bond to O is broken or made if it passes that by 0.15 Å on both sides. Coordinates are in Å from the O, the vacant site, the H or the middle of two H.", "film's_making": "The film is modelled by 8 cubic, periodic and stoichiometric cells of 154 atoms, with no surface and no hydrogen of their own. A learned potential cooled each from a melt, at 10 K/ps from 1,900 to 700 K, at no pressure. r²SCAN relaxed the cells to zero pressure, though a cube keeps a shear stress of about 1 GPa, and aged them: it put a vacancy (neutral, and +2) or a proton at each O, or a hydride beside each metal atom, relaxed, undid that and relaxed again, and kept any form that was over 0.04 eV lower with no O–O or metal–metal bond. A wider search can still find lower ones. A sputtered or ALD film isn't made so, and its structure may differ.", "known_errors": "At 34 sites r²SCAN's search was repeated with twice the effort and another seed. Of their 60 forms, 49 kept their energy within 0.05 eV. Seven came out lower, by up to 0.4 eV (about 30% of r²SCAN's gap), and four higher, by up to 0.75. Forms in five compositions were relaxed again in cells eight times as large, in r²SCAN at the lower cutoff and with no new search. Some bare vacancies then gave their electrons to the band, and fell by 0.4 to 1.5 eV (30% of r²SCAN's gap or more), so the small cell can hold forms that a film wouldn't. They were all three neutral ones whose filled level lay within 0.3 eV of the conduction edge, three of 13 from there to 0.7, and seven of nine at +1 within 0.6, but none of 13 deeper forms. With electrons kept at the defect, 39 levels moved by 0.05 eV (root mean square; 4% of that gap), and 81 formation energies by 0.06, but 20 others, in which more than five atoms move over 0.5 Å, by 0.18 (15%). At the same structures, 16 r²SCAN levels differed in VASP by 0.04 eV, and 40 formation energies by 0.07 (root mean squares; 3 and 5% of the gap). From each method's conduction edge, 29 levels lay on average 0.57 eV higher in r²SCAN than in the RPA with G₀W₀'s edge, and 0.40 higher in HSE06 (19 and 14% of G₀W₀'s gap). DD-PBE0's and HISS's differed from the RPA's by 2 and 5% of it (root mean squares), though their gaps are 17% wider. Those tests were made before the hydroxyl was searched at −1. With about twice the starts its energy stayed within 0.05 eV at 17 of 24 sites, fell at six, by up to 0.3 eV (about 25% of r²SCAN's gap), and rose at one, by 0.4. A site then also starts from the whole cell's other minima, which lowered about one in eight, by a median of 0.3 eV and up to 1.2. Others may be missed by as much. In cells eight times as large, 20 forms with two electrons trapped beside one H were relaxed again too. Five of the nine whose filled level lay over r²SCAN's conduction edge or within 0.3 eV of it gave them to the band, but none of 11 deeper ones. With their electrons kept, their levels moved by 0.05 eV (root mean square; 3% of r²SCAN's gap). With the hydroxyl, 13 r²SCAN levels differed in VASP by 0.02 eV (2% of the gap), and 11 lay on average 0.57 eV over the RPA's, HSE06's 0.36 over, DD-PBE0's 0.04 under and HISS's 0.06 over (19, 12, 1 and 2% of G₀W₀'s gap). The correction for images puts its whole charge at the H, which by a model of two point charges lowers its level by about 0.02 eV.", "lab_check": "We found no measured thermodynamic level or formation energy of this defect in an amorphous film, so those and their trends with composition are unchecked. r²SCAN and HSE06 make H a shallow donor in crystalline ZnO, In₂O₃ and β-Ga₂O₃, as H or muonium is observed to be, while DD-PBE0 and HISS put its (+1/−1) level 0.3 eV under β-Ga₂O₃'s conduction edge. In dense amorphous InGaZnO₄ each method makes the lowest H⁺ stabler than the lowest H⁻ up to the conduction edge, in all eight cells, and in HSE06 no neutral atom was stable at any of 58 sites, as measured carriers and muons imply. A hydroxyl beside two trapped electrons, which was searched after that check, is stabler than the cell's lowest H⁺ at the edge in one of them in DD-PBE0 and HISS, and in none in r²SCAN or HSE06. With no bar set, H⁻'s filled level there (at the 50 or so sites where it stood out from the valence band) was on average 27% shallower in HSE06 than a measured state that grows with H but may be OH's, and 3 to 6% deeper in HISS and DD-PBE0. Five of hydrogen's harmonic wavenumbers in crystalline ZnO and In₂O₃ were 5.3% from measured ones in r²SCAN (root mean square, with the stretches' anharmonicity taken out), which just misses our bar of 5%. HSE06's gap of amorphous InGaZnO₄ is 21% under measured ones, and DD-PBE0's and HISS's are 8 to 9% over.", "cell": {"atoms": "In7 Ga21 Zn42 O84", "side_Å": 12.48, "film's_density_g/cm³": 5.44}, "site": "cell 8, site 110, an O that was chosen at random, apart from its cell's others", "cell's_gap_eV": {"r²SCAN": 1.4, "HSE06": 2.58, "DD-PBE0": 3.66, "HISS": 3.5, "HSE06, relaxed": 2.62}, "calculated_static_permittivity_in_the_correction": 11.7, "charges": [{"charge": "+1", "starting_structures": "55, of which 13 went to another place or bonding", "hydrogen_is": "a hydroxyl", "hydrogen": [{"nearest_O_Å": 1.005, "next_O_Å": 1.66, "between_those_O_Å": 2.65, "nearest_O's_metals": "Zn at 2.05 Å (4 O), Zn at 2.06 Å (4 O), Zn at 2.09 Å (4 O)", "Bader_charge_e": 0.62}], "from_the_chosen_site_Å": 3.45, "film's_change": {"furthest_move": "O by 0.70 Å", "move_over_0.5_Å": "1 O", "bonds_broken": "1 In–O"}, "atoms_within_3.5_Å_xyz": "H 0.00 0.00 0.00; O 0.75 -0.11 0.66; O -1.26 0.49 -0.96; Zn 1.43 1.79 0.29; Zn -0.02 -1.81 1.61; Zn 2.62 -0.86 0.25; O -1.90 -1.73 1.32; Zn -1.21 2.44 -0.98; In -2.86 -0.56 -0.08; In -0.70 -0.20 -2.87; O 0.80 2.83 -1.27; O 1.34 0.23 -3.09; O 0.41 -3.37 0.35; O 3.28 1.02 0.12; Ga 0.88 -3.03 -1.41", "H's_wavenumbers_cm⁻¹": [2940, 1202, 927], "formation_energy_eV": {"r²SCAN": -0.65, "HSE06": -0.47, "DD-PBE0": -0.04, "HISS": -0.17, "HSE06, relaxed": -0.45}, "of_which_the_images'_correction_in_r²SCAN_eV": 0.13, "to_add_for_a_free_energy_eV": {"for its H, against 0.05 bar of H₂": {"100 °C": 0.43, "250 °C": 0.56}}}, {"charge": "0", "searched_without": "any start from the hydroxyl beside trapped electrons, which with one electron may be a form too, and the lowest", "starting_structures": "2, of which 1 gave electrons to the conduction band", "hydrogen_is": "H on metal", "hydrogen": [{"nearest_O_Å": 2.317, "its_metals": "Zn at 1.76 Å (4 O), Zn at 1.81 Å (3 O), Zn at 2.11 Å (4 O)", "Bader_charge_e": -0.28}], "from_the_chosen_site_Å": 2.18, "film's_change": {"furthest_move": "O by 0.82 Å", "move_over_0.5_Å": "2 O", "bonds_broken": "1 Zn–O", "bonds_made": "1 Ga–O and 1 Zn–O"}, "formation_energy_eV": {"r²SCAN": 2.22, "HSE06": 2.72, "DD-PBE0": 2.81, "HISS": 3.0}}, {"charge": "−1", "searched_as": "H⁻ on metal", "starting_structures": "45, of which 9 went to another place or bonding and 5 gave electrons to the conduction band", "hydrogen_is": "H on metal", "hydrogen": [{"nearest_O_Å": 2.404, "its_metals": "Zn at 1.71 Å (3 O), Zn at 1.76 Å (4 O), Zn at 1.93 Å (4 O)", "Bader_charge_e": -0.47}], "from_the_chosen_site_Å": 2.12, "film's_change": {"furthest_move": "O by 0.91 Å", "move_over_0.5_Å": "3 O and 1 Zn", "bonds_broken": "1 Zn–O", "bonds_made": "1 Ga–O and 2 Zn–O"}, "atoms_within_3.5_Å_xyz": "H 0.00 0.00 0.00; Zn 1.24 -0.43 -1.10; Zn -1.66 -0.36 -0.47; Zn -0.20 1.71 0.87; Zn 0.40 -2.00 1.26; O -1.29 1.85 -0.82; O 0.84 -2.30 -0.70; O -1.56 -1.69 1.15; O -0.59 0.81 2.52; O 1.74 1.99 0.86; O 1.18 1.01 -2.33; O 1.74 -0.93 2.16; Ga 2.84 0.51 1.20; O 3.06 -0.71 -0.27; Ga -0.09 2.36 -2.10; O -1.92 -1.50 -2.06; O -3.31 0.38 0.34", "H's_wavenumbers_cm⁻¹": [1409, 1027, 870], "highest_filled_Kohn–Sham_level_with_over_8%_on_H,_where_near_or_over_the_valence_edge_eV": {"r²SCAN": -0.97, "HSE06": -2.01, "DD-PBE0": -3.05, "HISS": -2.8, "HSE06, relaxed": -1.97}, "formation_energy_eV": {"r²SCAN": 1.2, "HSE06": 1.09, "DD-PBE0": 0.66, "HISS": 0.89, "HSE06, relaxed": 1.08}, "of_which_the_images'_correction_in_r²SCAN_eV": 0.1, "a_lower_form_one_hop_away": {"hop": "H moves among the metals", "barrier_in_r²SCAN_eV": 0.58, "formation_energy_eV": {"r²SCAN": 0.95, "HSE06": 0.82, "DD-PBE0": 0.39, "HISS": 0.55, "HSE06, relaxed": 0.8}}, "to_add_for_a_free_energy_eV": {"for its H, against 0.05 bar of H₂": {"100 °C": 0.32}}}, {"charge": "−1", "searched_as": "a hydroxyl beside two trapped electrons", "starting_structures": "97, of which 45 gave electrons to the conduction band, 15 went to another place or bonding and 1 trapped their charge elsewhere in the film. The structure given was relaxed from a minimum of another search in this cell", "hydrogen_is": "a hydroxyl", "hydrogen": [{"nearest_O_Å": 0.98, "next_O_Å": 2.11, "between_those_O_Å": 3.07, "nearest_O's_metals": "Zn at 2.04 Å (4 O), Zn at 2.11 Å (4 O), Zn at 2.16 Å (4 O)", "Bader_charge_e": 0.58}], "trapped_electrons": {"of_the_highest_filled_level": "In with 3 O has 23% (and gains 0.86 e), Zn with 3 O has 12% (and gains 0.26 e)", "closest_of_those_metals": "In–Zn at 2.72 Å, against 3.40 in the perfect film"}, "from_the_chosen_site_Å": 3.01, "film's_change": {"furthest_move": "O by 1.32 Å", "move_over_0.5_Å": "7 O, 1 Zn, 1 In and 1 Ga", "bonds_broken": "3 In–O and 1 Zn–O", "bonds_made": "1 In–O and 3 Zn–O"}, "atoms_within_3.5_Å_xyz": "H 0.00 0.00 0.00; O -0.18 -0.36 -0.89; O 0.81 0.42 1.90; Zn 0.20 1.49 -1.83; Zn -1.16 -2.12 -0.51; In 1.22 -1.66 1.52; Zn 1.72 -0.98 -1.69; O 2.68 -1.14 -0.03; O 0.11 2.90 -0.42; O 2.06 0.92 -1.99; Ga -0.63 0.69 3.03; O -1.52 -2.61 1.31; Zn 3.38 0.73 0.13", "H's_wavenumbers_cm⁻¹": [3472, 1067, 786], "trapped_electrons'_Kohn–Sham_level_eV": {"r²SCAN": -0.29, "HSE06": -0.91, "DD-PBE0": -1.84, "HISS": -1.39, "HSE06, relaxed": -0.98}, "formation_energy_eV": {"r²SCAN": 1.21, "HSE06": 0.94, "DD-PBE0": 0.55, "HISS": 0.86, "HSE06, relaxed": 0.91}, "of_which_the_images'_correction_in_r²SCAN_eV": 0.04, "relaxed_at_+1,_in_r²SCAN_at_the_lower_cutoff": {"over_the_form_given_at_+1_eV": 0.34, "film's_furthest_atom_from_its_first_place_Å": 0.62}}], "level_(+1/−1)_from_the_conduction_edge_eV": {"r²SCAN": 0.92, "HSE06": 0.71, "DD-PBE0": 0.29, "HISS": 0.51, "HSE06, relaxed": 0.68}, "that_level_with_each_form_at_−1_eV": {"searched as H⁻ on metal": {"r²SCAN": 0.92, "HSE06": 0.78, "DD-PBE0": 0.35, "HISS": 0.53, "HSE06, relaxed": 0.76}, "searched as a hydroxyl beside two trapped electrons": {"r²SCAN": 0.93, "HSE06": 0.71, "DD-PBE0": 0.29, "HISS": 0.51, "HSE06, relaxed": 0.68}}, "that_level_with_the_lower_forms_one_hop_away_eV": {"r²SCAN": 0.8, "HSE06": 0.65, "DD-PBE0": 0.21, "HISS": 0.36, "HSE06, relaxed": 0.63}, "stable_charge_at_the_conduction_edge,_before_any_hop": {"r²SCAN": "+1", "HSE06": "+1", "DD-PBE0": "+1", "HISS": "+1", "HSE06, relaxed": "+1"}, "those_methods_agree_on_it": true, "notes": ["At charge 0, in relaxed HSE06, the electrons lie in the conduction band, so there is no value.", "At charge 0, the program warns of gap_may_close in relaxed HSE06.", "At charge 0, relaxing in HSE06 led to another structure, with a move of 1.2 Å, so that has no value.", "In the first form at −1, the film doesn't go back once the defect is undone, but in r²SCAN stays 0.06 eV over where it began.", "In the second form at −1, in r²SCAN, the highest filled level lies over the conduction edge or within 0.3 eV of it, so in a larger cell the band may take its electrons.", "In the second form at −1, the film doesn't go back once the defect is undone, but in r²SCAN stays 0.23 eV over where it began."], "note_on_the_runs": "A run of rough relaxations has up to four, with the time of all and the steps of the longest.", "run_times": ["rough r²SCAN relaxations of a search, in our DFT code, 32 runs (154 to 155 atoms): 35 to 373 s each on 8 vCPUs (AMD EPYC, Intel Xeon).", "relaxations with a learned potential, and not DFT, 2 runs (155 atoms): 6 to 14 s each on one shared H100.", "r²SCAN relaxation and single point, in our DFT code, 6 runs (154 to 155 atoms): 146 to 351 s each on 8 vCPUs (AMD EPYC).", "single points in HSE06, DD-PBE0, HISS, with the search for lower states, in our DFT code, 3 runs (155 atoms): 703 to 4,130 s each on 16 vCPUs (AMD EPYC).", "HSE06 relaxation and single point, in our DFT code, 3 runs (155 atoms): 403 to 2,241 s each on 16 vCPUs (AMD EPYC, Intel Xeon).", "r²SCAN force constants by finite differences, in our DFT code, 3 runs (155 atoms): 212 to 490 s each on 8 vCPUs (AMD EPYC, Intel Xeon).", "the molecule H₂ in each method, in our DFT code (2 atoms): 46 s on one H200.", "rough r²SCAN relaxations of a search, in our DFT code, 27 runs (154 to 155 atoms): 82 to 2,896 s each on 4 vCPUs (AMD EPYC, Intel Xeon).", "single points in HSE06, DD-PBE0, HISS, with the search for lower states, in our DFT code (155 atoms): 36 s on one H100.", "HSE06 relaxation and single point, in our DFT code (155 atoms): 27 s on one H100.", "r²SCAN relaxation and single point, in our DFT code (154 atoms): 11 s on one H200.", "single points in HSE06, DD-PBE0, HISS, with the search for lower states, in our DFT code (154 atoms): 34 s on one H200.", "HSE06 relaxation and single point, in our DFT code (154 atoms): 21 s on one H200.", "single points in r²SCAN, HSE06, DD-PBE0, HISS, with the search for lower states, in our DFT code (154 atoms): 93 s on one H200.", "single points in HSE06, with the search for lower states, in our DFT code (154 atoms): 31 s on one H200."]}